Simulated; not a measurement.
{"material": "amorphous Sb₄₅Se₅₅", "family": "infrared chalcogenide glasses", "design": {"base": "Se", "second": "Sb", "second_percent": 45, "third": null, "third_percent": 0, "fourth": null, "fourth_percent": 0}, "nominal_atomic_percent": {"Sb": 45.0, "Se": 55.0}, "method": "One cell of this glass, which learned potentials quenched from the melt and DFT then relaxed. One cell's values scatter about the glass's. The melts were cooled under a load, which was chosen to bring six trial glasses near their measured densities. So fast a quench leaves more disorder than a real glass has, and the composition may really crystallise or unmix. VASP then calculated the cells in r²SCAN+rVV10 at one k-point, without spin. A cell counts as relaxed if no force is over 0.15 eV/Å. A learned potential proposes how the ions follow a strain or a field, and directions in which it slides are pinned. That can leave one cell's modulus a fifth too high. The moduli are Voigt's averages, an upper bound. Neighbours are counted within 0.4 Å of the sum of their covalent radii but not across four-membered rings, and their means are over the atoms. The mean bond length averages each kind of bond's median. The formation energy is from the elements' crystals and molecules, whose runs had their own cutoff and k-meshes, with no correction. The electrons' responses are plain r²SCAN's. The spectrum is of independent electrons on a finer mesh, with the empty bands raised by HSE06's shift. Tauc's line is fitted where α is 100,000 to 400,000 per cm. The index is at 1550 nm, from that spectrum alone. The index leaves out the defects' absorption, below the Tauc gap or under 0.25 eV in r²SCAN. A nearly gapless cell's index can be a fifth from the others'.", "check_against_measurements": {"summary": "Against measurements on chalcogenide films and glasses, this method's mean error, and its root-mean-square error in a change, were: density 3% low and 4% (32 cases, and 1 with no value); Young's modulus 14% low and 20% (32 cases); index 7% high and 11% (18 cases); dielectric constant κ 4% high and 24% (8 cases, and 2 with no value); Tauc gap 22% low and 29% (27 cases). Over amorphous materials of all sorts, they were 1% high and 2% for 50 bond lengths, and 1% high and 13% for 53 coordination numbers. Between like materials the Tauc gap did no better than predicting no change. There were too few cases to judge dielectric constant κ. No formation energy or thermal conductivity was compared.", "properties": {"density": {"bar": "met", "least_change_taken_as_resolved": "10%"}, "Young's modulus": {"bar": "missed, with an error in a change of 20%, against a bar of 13% and 44% for predicting no change", "least_change_taken_as_resolved": "22%"}, "refractive index": {"bar": "missed, with an error in a change of 11%, against a bar of 3.5% and 22% for predicting no change", "least_change_taken_as_resolved": "13%"}, "mean bond length": {"bar": "missed, with an error in a change of 2.7% among films, against a bar of 2% and 22% for predicting no change", "least_change_taken_as_resolved": "4%"}, "mean coordination number": {"bar": "missed, with an error in a change of 13% (15% among films), against a bar of 10% and 69% for predicting no change", "least_change_taken_as_resolved": "17%"}}, "failed": {"Tauc gap, between like materials": "an error in a change of 29%, against a bar of 9% and 24% for predicting no change"}}, "atoms_in_the_cell": {"Sb": 44, "Se": 54}, "density_g_per_cm3": 5.392, "youngs_modulus_gpa": 19.839, "mean_coordination": 2.592, "mean_bond_length_angstrom": 2.682, "formation_energy_ev_per_atom": -0.16, "bulk_modulus_gpa": 17.583, "shear_modulus_gpa": 7.561, "failures": [], "structure_from_the_learned_potential": {"cubic_cell_side_angstrom": 14.313, "positions_angstrom": {"Sb": [[6.383, 13.39, 1.07], [8.483, 13.146, 10.683], [8.855, 1.738, 8.506], [6.292, 5.715, 8.58], [7.115, 2.809, 1.715], [11.987, 12.015, 6.825], [8.342, 4.763, 6.045], [11.661, 5.26, 11.905], [7.298, 9.909, 7.463], [4.707, 11.069, 12.881], [8.691, 6.367, 2.702], [4.751, 6.835, 3.811], [9.196, 13.233, 4.505], [7.375, 9.813, 2.06], [13.838, 6.563, 8.811], [0.404, 3.686, 13.832], [3.046, 7.799, 11.956], [12.167, 8.251, 5.402], [1.126, 13.999, 7.252], [12.374, 0.214, 10.328], [13.072, 13.232, 0.939], [2.158, 3.73, 5.338], [8.98, 5.83, 12.929], [5.011, 4.058, 0.185], [3.194, 1.724, 2.231], [10.564, 0.38, 0.587], [2.682, 8.605, 9.157], [13.489, 10.844, 12.026], [6.774, 3.991, 12.185], [3.113, 13.53, 10.614], [8.919, 6.346, 9.628], [2.007, 3.743, 10.23], [13.838, 11.509, 3.671], [4.594, 6.965, 0.861], [13.737, 2.042, 7.019], [5.551, 1.64, 6.67], [10.534, 9.843, 9.075], [3.767, 10.995, 4.353], [0.43, 6.336, 3.094], [13.179, 2.491, 3.237], [10.357, 8.749, 13.602], [4.21, 1.187, 12.504], [1.655, 9.637, 1.343], [5.722, 12.379, 7.419]], "Se": [[6.668, 8.569, 4.294], [2.385, 8.827, 3.945], [4.23, 10.108, 1.1], [9.977, 4.301, 8.4], [10.263, 10.92, 5.149], [1.891, 12.555, 3.324], [2.137, 1.232, 4.681], [4.396, 4.003, 6.578], [1.581, 1.826, 12.176], [7.088, 7.638, 0.589], [2.116, 6.142, 8.366], [13.677, 6.329, 6.172], [8.102, 9.981, 10.01], [6.831, 12.336, 4.571], [12.255, 6.949, 13.845], [10.709, 1.827, 2.731], [11.027, 12.309, 10.911], [2.861, 4.338, 2.891], [8.602, 13.198, 8.08], [5.495, 1.233, 3.222], [9.453, 4.592, 0.852], [0.095, 9.074, 9.235], [12.925, 8.222, 2.933], [3.763, 13.794, 0.08], [1.721, 10.025, 12.742], [0.755, 5.458, 11.771], [14.186, 12.833, 9.25], [9.286, 12.776, 1.859], [7.248, 0.995, 13.907], [5.433, 8.859, 11.806], [0.095, 1.258, 1.31], [6.31, 2.173, 9.117], [13.898, 3.24, 9.318], [5.072, 5.526, 10.924], [13.954, 10.263, 6.087], [12.946, 13.615, 4.943], [12.337, 2.997, 13.083], [7.996, 2.209, 5.599], [12.962, 4.754, 1.961], [3.313, 11.187, 6.882], [9.875, 7.677, 7.642], [9.504, 1.32, 11.057], [6.651, 4.861, 3.675], [14.18, 13.278, 12.923], [9.911, 9.098, 2.066], [1.373, 7.076, 0.764], [7.179, 11.585, 13.539], [12.343, 10.469, 0.004], [10.372, 5.173, 4.563], [5.433, 8.046, 7.757], [11.56, 8.496, 10.99], [5.361, 12.361, 10.127], [11.603, 0.753, 7.803], [3.006, 0.941, 8.653]]}}, "structure_relaxed_by_dft": {"cubic_cell_side_angstrom": 14.364, "positions_angstrom": {"Sb": [[6.523, 13.563, 1.036], [8.469, 13.224, 10.655], [8.922, 1.787, 8.566], [6.267, 5.723, 8.603], [7.297, 2.9, 1.85], [12.088, 12.084, 6.972], [8.582, 4.874, 6.17], [11.599, 5.243, 11.989], [7.312, 10.031, 7.437], [4.675, 11.095, 13.028], [8.62, 6.593, 2.697], [4.735, 6.842, 3.852], [9.289, 13.281, 4.372], [7.346, 10.008, 2.227], [13.866, 6.567, 8.83], [0.458, 3.655, 13.827], [3.047, 7.78, 12.024], [11.805, 7.651, 5.279], [1.115, 14.059, 7.204], [12.371, 0.291, 10.391], [13.195, 13.311, 0.876], [2.152, 3.447, 5.353], [8.88, 5.787, 13.038], [5.124, 4.094, 0.337], [3.381, 1.785, 2.153], [10.727, 0.49, 0.509], [2.634, 8.616, 9.195], [13.501, 10.83, 12.033], [6.745, 3.877, 12.309], [3.064, 13.501, 10.605], [8.938, 6.298, 9.676], [2.059, 3.764, 10.189], [13.487, 11.429, 3.846], [4.623, 6.972, 0.873], [13.754, 2.086, 6.987], [5.694, 1.71, 6.688], [10.563, 9.934, 9.142], [3.561, 11.109, 4.402], [0.441, 6.369, 3.077], [13.449, 2.448, 3.136], [10.382, 8.812, 13.653], [4.17, 1.129, 12.45], [1.635, 9.684, 1.38], [5.59, 12.44, 7.449]], "Se": [[6.614, 8.636, 4.376], [2.397, 8.813, 3.975], [4.221, 10.144, 1.148], [10.189, 4.374, 8.473], [10.446, 11.057, 5.071], [1.59, 12.361, 3.224], [2.287, 0.998, 4.578], [4.348, 3.947, 6.63], [1.584, 1.801, 12.131], [7.14, 7.713, 0.695], [2.091, 6.149, 8.345], [13.857, 6.403, 6.179], [8.114, 10.194, 9.995], [6.973, 12.249, 4.401], [12.195, 6.92, 13.928], [10.976, 1.738, 2.765], [11.024, 12.405, 10.909], [2.864, 4.349, 3.021], [8.512, 13.41, 8.052], [5.63, 1.266, 3.261], [9.488, 4.71, 0.956], [0.071, 9.08, 9.299], [12.852, 8.127, 2.93], [3.864, 13.887, 0.108], [1.663, 9.959, 12.815], [0.81, 5.446, 11.773], [14.167, 12.924, 9.172], [9.439, 12.877, 1.71], [7.452, 1.155, 13.988], [5.451, 8.872, 11.985], [0.276, 1.223, 1.161], [6.358, 2.305, 9.159], [13.993, 3.322, 9.267], [5.128, 5.537, 11.011], [13.83, 10.245, 6.152], [13.021, 13.713, 5.112], [12.387, 2.992, 13.122], [8.167, 2.325, 5.681], [13.123, 4.715, 1.89], [3.18, 11.269, 6.961], [9.747, 7.754, 7.717], [9.592, 1.349, 11.11], [6.724, 4.948, 3.82], [14.217, 13.266, 12.862], [9.888, 9.283, 2.119], [1.445, 7.088, 0.781], [7.165, 11.697, 13.567], [12.331, 10.512, 14.346], [10.617, 5.185, 4.569], [5.501, 8.132, 7.938], [11.534, 8.542, 11.051], [5.276, 12.238, 10.052], [11.628, 0.832, 7.865], [3.038, 0.878, 8.68]]}}, "run_times": ["melt and quench on a learned NEP in LAMMPS, and an anneal on PET-MAD-S 1.6, 6 runs (98 to 102 atoms): 977 to 1,271 s each on 4 vCPUs (AMD EPYC).", "r²SCAN+rVV10 relaxation in VASP, 6 runs (98 to 102 atoms): 710 to 2,126 s each on 16 vCPUs (AMD EPYC, Intel Xeon).", "r²SCAN response to a field in VASP, 4 runs (98 to 102 atoms): 1,260 to 3,046 s each on 16 vCPUs (AMD EPYC, Intel Xeon).", "r²SCAN+rVV10 force constants in VASP, 4 runs (98 to 102 atoms): 444 to 762 s each on 16 vCPUs (AMD EPYC, Intel Xeon).", "r²SCAN+rVV10 elastic constants in VASP, 6 runs (98 to 102 atoms): 619 to 2,160 s each on 16 vCPUs (AMD EPYC, Intel Xeon).", "HSE06 levels in VASP, 4 runs (98 to 102 atoms): 170 to 281 s each on 16 vCPUs (AMD EPYC).", "r²SCAN optical spectrum in VASP, 4 runs (98 to 102 atoms): 581 to 707 s each on 16 vCPUs (AMD EPYC)."]}